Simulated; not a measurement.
{"series": "Quadrupole couplings: oxygen vacancies in amorphous InGaZnO₄", "what_changes": "its density, by the room that its melt was given", "about": "These values are gathered from the members' own records, and the series may have further members that aren't given here. A pair of members is compared in the methods that have both. The methods disagree on it if two put it in opposite orders, each by more than any stated margin, and it's otherwise too close to tell if one is within that margin. Signs are counted likewise. A percentage is null where the mean size is within the margin. Agreement between methods doesn't show that they're right.", "quantities": [{"quantity": "the mean over a film of the size of ¹¹⁵In's C_Q at a metal with a share of the trapped electrons at charge 0, in MHz", "methods_and_checks": ["Plane-wave PAW DFT in VASP 6.6.1, with the potentials In_d, Ga_d_GW, Zn, O and H, at 450 eV, in a periodic amorphous cell of about 72 metal atoms, made self-consistent at the one k-point (¼, ¼, ¼). Each run begins with a rough one in PBEsol, which in a charged cell gives a BRMIX warning, as it starts from neutral atoms. Every run is a single point at a structure that r²SCAN relaxed in our DFT code, in a cell that a learned potential had quenched. A defect's structure is a minimum from a search about one site. It needn't be the lowest there, nor its charge the stable one. The cell has one defect for about 100 O, and a uniform background cancels any charge. Its O are matched to the perfect film's by the least movement, which also names any vacant site, and a distance from the defect is from the nearest of that site and its H. r²SCAN and LAK are meta-GGAs, and HSE06 is a screened hybrid. A quadrupole coupling, as NMR sees it, is C_Q = eQV_zz/h, where V_zz is the largest principal value in size of the electric field gradient at the nucleus, with the atoms at rest and no spin. η is that tensor's asymmetry, from 0 to 1, and near 1 the sign of C_Q means little. Q is 2.85783 for ²H, −25.58 for ¹⁷O, 772 for ¹¹⁵In, 107 for ⁷¹Ga and 122 for ⁶⁷Zn, in mb (Pyykkö, Mol. Phys. 116, 1328, 2018), the last good to 8%. The cores are frozen, so their polarisation is left out. The atoms described are any H, any hydroxyl's O, the nearest metal to any H on metal and, where electrons are trapped, the nearby metal or pair of metals whose spheres gain most s electrons in r²SCAN. Beside an H, those must also match the metals that hold the electrons in our DFT code. If that leaves no O or no metal, the most changed one is added, which is that within 4 Å whose 1s level the defect moves most, up or down. In, Ga and Zn count as bonded to O within 2.65, 2.35 and 2.5 Å, and to H within 2.45, 2.2 and 2.25, and H to O within 1.3. Against PySCF's r²SCAN with all electrons in 11 small molecules, the gradients at In, Ga and Zn were on average 10 to 12% too small with the usual potentials, and 2 to 4% with semicore ones, which free the next s and p shells. With either they were about 4% too small at O, and 3% too large at H. In four cells of amorphous InGaZnO₄, semicore potentials raised In's by 10%, Ga's by 9% and Zn's by 4%. No value here is corrected for that. In five defects' cells with the usual potentials, a cutoff of 600 eV or four k-points moved an element's in r²SCAN by under 1% on average. No larger cell was tried, and no second code has repeated a film. Against seven measured couplings of Zn, Ga and O in crystalline oxides and hydroxides, r²SCAN's median miss was 20%, which misses our bar of 15%, LAK's 20% and HSE06's 18%. r²SCAN's were 20 to 26% too small at three Ga, 43% at the one Zn, and up to 17% too large at three O. With semicore potentials, which we tried afterwards, its median miss was 18%. We found none at In or H, or in a film. Sites with no such form, which can be most of them, give no value. Two sites that lead to one form count once, and a quantity is over those that have it in all its methods. The methods share their atoms, so they can agree on a difference that is only the sample's scatter."], "members": [{"member": "5.84 g/cm³, cooled at 10 K/ps", "note": "Over 50 values, with a standard error of about 14. In 3, the form is shallow in r²SCAN, and may ionise in a larger cell. In 3, the form leaves a lasting rearrangement of the film.", "r²SCAN": 247.0, "LAK": 254.0, "HSE06": 264.0}, {"member": "5.53 g/cm³, cooled at 10 K/ps", "note": "Over 26 values, with a standard error of about 17. In 2, the form leaves a lasting rearrangement of the film. In 1, the form is shallow in r²SCAN, and may ionise in a larger cell.", "r²SCAN": 266.0, "LAK": 272.0, "HSE06": 285.0}, {"member": "5.24 g/cm³, cooled at 10 K/ps", "note": "Over 19 values, with a standard error of about 19. In 1, the form lies over another that a wider search found at its site. In 2, the form leaves a lasting rearrangement of the film.", "r²SCAN": 329.0, "LAK": 331.0, "HSE06": 349.0}, {"member": "4.75 g/cm³, cooled at 10 K/ps", "note": "Over 34 values, with a standard error of about 15. In 7, the form leaves a lasting rearrangement of the film. In 1, the form relaxes to another structure in HSE06. In 1, the form lies over another that a wider search found at its site.", "r²SCAN": 256.0, "LAK": 259.0, "HSE06": 273.0}], "agreement": {"margin": 27.0, "all methods": {"on_each_member's_sign": {"agree": 4, "disagree": 0}, "on_each_pair's_order": {"agree": 3, "disagree": 0, "too_close_to_tell": 3}}, "LAK against r²SCAN": {"on_each_member's_sign": {"agree": 4, "disagree": 0}, "on_each_pair's_order": {"agree": 3, "disagree": 0, "too_close_to_tell": 3}, "mean_difference": 4.5, "mean_absolute_difference_as_percent_of_the_mean_size": 1.6, "mean_absolute_difference_in_changes_between_members_as_percent_of_their_mean_size": 7.0}, "HSE06 against r²SCAN": {"on_each_member's_sign": {"agree": 4, "disagree": 0}, "on_each_pair's_order": {"agree": 3, "disagree": 0, "too_close_to_tell": 3}, "mean_difference": 18.2, "mean_absolute_difference_as_percent_of_the_mean_size": 6.6, "mean_absolute_difference_in_changes_between_members_as_percent_of_their_mean_size": 4.3}}}, {"quantity": "the mean over a film of the size of ¹¹⁵In's C_Q at the most changed metal within 4 Å at charge +2, in MHz", "methods_and_checks": ["Plane-wave PAW DFT in VASP 6.6.1, with the potentials In_d, Ga_d_GW, Zn, O and H, at 450 eV, in a periodic amorphous cell of about 72 metal atoms, made self-consistent at the one k-point (¼, ¼, ¼). Each run begins with a rough one in PBEsol, which in a charged cell gives a BRMIX warning, as it starts from neutral atoms. Every run is a single point at a structure that r²SCAN relaxed in our DFT code, in a cell that a learned potential had quenched. A defect's structure is a minimum from a search about one site. It needn't be the lowest there, nor its charge the stable one. The cell has one defect for about 100 O, and a uniform background cancels any charge. Its O are matched to the perfect film's by the least movement, which also names any vacant site, and a distance from the defect is from the nearest of that site and its H. r²SCAN and LAK are meta-GGAs, and HSE06 is a screened hybrid. A quadrupole coupling, as NMR sees it, is C_Q = eQV_zz/h, where V_zz is the largest principal value in size of the electric field gradient at the nucleus, with the atoms at rest and no spin. η is that tensor's asymmetry, from 0 to 1, and near 1 the sign of C_Q means little. Q is 2.85783 for ²H, −25.58 for ¹⁷O, 772 for ¹¹⁵In, 107 for ⁷¹Ga and 122 for ⁶⁷Zn, in mb (Pyykkö, Mol. Phys. 116, 1328, 2018), the last good to 8%. The cores are frozen, so their polarisation is left out. The atoms described are any H, any hydroxyl's O, the nearest metal to any H on metal and, where electrons are trapped, the nearby metal or pair of metals whose spheres gain most s electrons in r²SCAN. Beside an H, those must also match the metals that hold the electrons in our DFT code. If that leaves no O or no metal, the most changed one is added, which is that within 4 Å whose 1s level the defect moves most, up or down. In, Ga and Zn count as bonded to O within 2.65, 2.35 and 2.5 Å, and to H within 2.45, 2.2 and 2.25, and H to O within 1.3. Against PySCF's r²SCAN with all electrons in 11 small molecules, the gradients at In, Ga and Zn were on average 10 to 12% too small with the usual potentials, and 2 to 4% with semicore ones, which free the next s and p shells. With either they were about 4% too small at O, and 3% too large at H. In four cells of amorphous InGaZnO₄, semicore potentials raised In's by 10%, Ga's by 9% and Zn's by 4%. No value here is corrected for that. In five defects' cells with the usual potentials, a cutoff of 600 eV or four k-points moved an element's in r²SCAN by under 1% on average. No larger cell was tried, and no second code has repeated a film. Against seven measured couplings of Zn, Ga and O in crystalline oxides and hydroxides, r²SCAN's median miss was 20%, which misses our bar of 15%, LAK's 20% and HSE06's 18%. r²SCAN's were 20 to 26% too small at three Ga, 43% at the one Zn, and up to 17% too large at three O. With semicore potentials, which we tried afterwards, its median miss was 18%. We found none at In or H, or in a film. Sites with no such form, which can be most of them, give no value. Two sites that lead to one form count once, and a quantity is over those that have it in all its methods. The methods share their atoms, so they can agree on a difference that is only the sample's scatter."], "members": [{"member": "5.84 g/cm³, cooled at 10 K/ps", "note": "Over 24 values, with a standard error of about 17. In 5, the form leaves a lasting rearrangement of the film. In 3, the form lies over another that a wider search found at its site.", "r²SCAN": 254.0, "LAK": 250.0, "HSE06": 270.0}, {"member": "5.53 g/cm³, cooled at 10 K/ps", "note": "Over 14 values, with a standard error of about 22. In 2, the form lies over another that a wider search found at its site. In 6, the form leaves a lasting rearrangement of the film.", "r²SCAN": 301.0, "LAK": 296.0, "HSE06": 319.0}, {"member": "5.24 g/cm³, cooled at 10 K/ps", "note": "Over 6 values, with a standard error of about 62. In 3, the form leaves a lasting rearrangement of the film. In 1, the form lies over another that a wider search found at its site. In 1, the form relaxes to another structure in HSE06.", "r²SCAN": 369.0, "LAK": 362.0, "HSE06": 392.0}, {"member": "4.75 g/cm³, cooled at 10 K/ps", "note": "Over 14 values, with a standard error of about 32. In 4, the form lies over another that a wider search found at its site. In 7, the form leaves a lasting rearrangement of the film. In 3, the form relaxes to another structure in HSE06.", "r²SCAN": 333.0, "LAK": 326.0, "HSE06": 353.0}], "agreement": {"margin": 87.0, "all methods": {"on_each_member's_sign": {"agree": 4, "disagree": 0}, "on_each_pair's_order": {"agree": 1, "disagree": 0, "too_close_to_tell": 5}}, "LAK against r²SCAN": {"on_each_member's_sign": {"agree": 4, "disagree": 0}, "on_each_pair's_order": {"agree": 1, "disagree": 0, "too_close_to_tell": 5}, "mean_difference": -5.75, "mean_absolute_difference_as_percent_of_the_mean_size": 1.8, "mean_absolute_difference_in_changes_between_members_as_percent_of_their_mean_size": null}, "HSE06 against r²SCAN": {"on_each_member's_sign": {"agree": 4, "disagree": 0}, "on_each_pair's_order": {"agree": 1, "disagree": 0, "too_close_to_tell": 5}, "mean_difference": 19.2, "mean_absolute_difference_as_percent_of_the_mean_size": 6.1, "mean_absolute_difference_in_changes_between_members_as_percent_of_their_mean_size": null}}}, {"quantity": "the mean over a film of the size of ¹⁷O's C_Q at the most changed O within 4 Å at charge +2, in MHz", "methods_and_checks": ["Plane-wave PAW DFT in VASP 6.6.1, with the potentials In_d, Ga_d_GW, Zn, O and H, at 450 eV, in a periodic amorphous cell of about 72 metal atoms, made self-consistent at the one k-point (¼, ¼, ¼). Each run begins with a rough one in PBEsol, which in a charged cell gives a BRMIX warning, as it starts from neutral atoms. Every run is a single point at a structure that r²SCAN relaxed in our DFT code, in a cell that a learned potential had quenched. A defect's structure is a minimum from a search about one site. It needn't be the lowest there, nor its charge the stable one. The cell has one defect for about 100 O, and a uniform background cancels any charge. Its O are matched to the perfect film's by the least movement, which also names any vacant site, and a distance from the defect is from the nearest of that site and its H. r²SCAN and LAK are meta-GGAs, and HSE06 is a screened hybrid. A quadrupole coupling, as NMR sees it, is C_Q = eQV_zz/h, where V_zz is the largest principal value in size of the electric field gradient at the nucleus, with the atoms at rest and no spin. η is that tensor's asymmetry, from 0 to 1, and near 1 the sign of C_Q means little. Q is 2.85783 for ²H, −25.58 for ¹⁷O, 772 for ¹¹⁵In, 107 for ⁷¹Ga and 122 for ⁶⁷Zn, in mb (Pyykkö, Mol. Phys. 116, 1328, 2018), the last good to 8%. The cores are frozen, so their polarisation is left out. The atoms described are any H, any hydroxyl's O, the nearest metal to any H on metal and, where electrons are trapped, the nearby metal or pair of metals whose spheres gain most s electrons in r²SCAN. Beside an H, those must also match the metals that hold the electrons in our DFT code. If that leaves no O or no metal, the most changed one is added, which is that within 4 Å whose 1s level the defect moves most, up or down. In, Ga and Zn count as bonded to O within 2.65, 2.35 and 2.5 Å, and to H within 2.45, 2.2 and 2.25, and H to O within 1.3. Against PySCF's r²SCAN with all electrons in 11 small molecules, the gradients at In, Ga and Zn were on average 10 to 12% too small with the usual potentials, and 2 to 4% with semicore ones, which free the next s and p shells. With either they were about 4% too small at O, and 3% too large at H. In four cells of amorphous InGaZnO₄, semicore potentials raised In's by 10%, Ga's by 9% and Zn's by 4%. No value here is corrected for that. In five defects' cells with the usual potentials, a cutoff of 600 eV or four k-points moved an element's in r²SCAN by under 1% on average. No larger cell was tried, and no second code has repeated a film. Against seven measured couplings of Zn, Ga and O in crystalline oxides and hydroxides, r²SCAN's median miss was 20%, which misses our bar of 15%, LAK's 20% and HSE06's 18%. r²SCAN's were 20 to 26% too small at three Ga, 43% at the one Zn, and up to 17% too large at three O. With semicore potentials, which we tried afterwards, its median miss was 18%. We found none at In or H, or in a film. Sites with no such form, which can be most of them, give no value. Two sites that lead to one form count once, and a quantity is over those that have it in all its methods. The methods share their atoms, so they can agree on a difference that is only the sample's scatter."], "members": [{"member": "5.84 g/cm³, cooled at 10 K/ps", "note": "Over 71 values, with a standard error of about 0.17. In 12, the form lies over another that a wider search found at its site. In 19, the form leaves a lasting rearrangement of the film.", "r²SCAN": 3.71, "LAK": 3.49, "HSE06": 3.86}, {"member": "5.53 g/cm³, cooled at 10 K/ps", "note": "Over 33 values, with a standard error of about 0.26. In 3, the form lies over another that a wider search found at its site. In 11, the form leaves a lasting rearrangement of the film.", "r²SCAN": 4.18, "LAK": 3.9, "HSE06": 4.35}, {"member": "5.24 g/cm³, cooled at 10 K/ps", "note": "Over 35 values, with a standard error of about 0.25. In 20, the form leaves a lasting rearrangement of the film. In 4, the form lies over another that a wider search found at its site. In 2, the form relaxes to another structure in HSE06.", "r²SCAN": 4.47, "LAK": 4.2, "HSE06": 4.64}, {"member": "4.75 g/cm³, cooled at 10 K/ps", "note": "Over 36 values, with a standard error of about 0.26. In 10, the form lies over another that a wider search found at its site. In 17, the form leaves a lasting rearrangement of the film. In 3, the form relaxes to another structure in HSE06.", "r²SCAN": 4.47, "LAK": 4.17, "HSE06": 4.63}], "agreement": {"margin": 0.37, "all methods": {"on_each_member's_sign": {"agree": 4, "disagree": 0}, "on_each_pair's_order": {"agree": 3, "disagree": 0, "too_close_to_tell": 3}}, "LAK against r²SCAN": {"on_each_member's_sign": {"agree": 4, "disagree": 0}, "on_each_pair's_order": {"agree": 3, "disagree": 0, "too_close_to_tell": 3}, "mean_difference": -0.267, "mean_absolute_difference_as_percent_of_the_mean_size": 6.4, "mean_absolute_difference_in_changes_between_members_as_percent_of_their_mean_size": 9.7}, "HSE06 against r²SCAN": {"on_each_member's_sign": {"agree": 4, "disagree": 0}, "on_each_pair's_order": {"agree": 3, "disagree": 0, "too_close_to_tell": 3}, "mean_difference": 0.162, "mean_absolute_difference_as_percent_of_the_mean_size": 3.9, "mean_absolute_difference_in_changes_between_members_as_percent_of_their_mean_size": 2.7}}}, {"quantity": "the mean over a film of the size of ¹⁷O's C_Q at the most changed O within 4 Å at charge 0, in MHz", "methods_and_checks": ["Plane-wave PAW DFT in VASP 6.6.1, with the potentials In_d, Ga_d_GW, Zn, O and H, at 450 eV, in a periodic amorphous cell of about 72 metal atoms, made self-consistent at the one k-point (¼, ¼, ¼). Each run begins with a rough one in PBEsol, which in a charged cell gives a BRMIX warning, as it starts from neutral atoms. Every run is a single point at a structure that r²SCAN relaxed in our DFT code, in a cell that a learned potential had quenched. A defect's structure is a minimum from a search about one site. It needn't be the lowest there, nor its charge the stable one. The cell has one defect for about 100 O, and a uniform background cancels any charge. Its O are matched to the perfect film's by the least movement, which also names any vacant site, and a distance from the defect is from the nearest of that site and its H. r²SCAN and LAK are meta-GGAs, and HSE06 is a screened hybrid. A quadrupole coupling, as NMR sees it, is C_Q = eQV_zz/h, where V_zz is the largest principal value in size of the electric field gradient at the nucleus, with the atoms at rest and no spin. η is that tensor's asymmetry, from 0 to 1, and near 1 the sign of C_Q means little. Q is 2.85783 for ²H, −25.58 for ¹⁷O, 772 for ¹¹⁵In, 107 for ⁷¹Ga and 122 for ⁶⁷Zn, in mb (Pyykkö, Mol. Phys. 116, 1328, 2018), the last good to 8%. The cores are frozen, so their polarisation is left out. The atoms described are any H, any hydroxyl's O, the nearest metal to any H on metal and, where electrons are trapped, the nearby metal or pair of metals whose spheres gain most s electrons in r²SCAN. Beside an H, those must also match the metals that hold the electrons in our DFT code. If that leaves no O or no metal, the most changed one is added, which is that within 4 Å whose 1s level the defect moves most, up or down. In, Ga and Zn count as bonded to O within 2.65, 2.35 and 2.5 Å, and to H within 2.45, 2.2 and 2.25, and H to O within 1.3. Against PySCF's r²SCAN with all electrons in 11 small molecules, the gradients at In, Ga and Zn were on average 10 to 12% too small with the usual potentials, and 2 to 4% with semicore ones, which free the next s and p shells. With either they were about 4% too small at O, and 3% too large at H. In four cells of amorphous InGaZnO₄, semicore potentials raised In's by 10%, Ga's by 9% and Zn's by 4%. No value here is corrected for that. In five defects' cells with the usual potentials, a cutoff of 600 eV or four k-points moved an element's in r²SCAN by under 1% on average. No larger cell was tried, and no second code has repeated a film. Against seven measured couplings of Zn, Ga and O in crystalline oxides and hydroxides, r²SCAN's median miss was 20%, which misses our bar of 15%, LAK's 20% and HSE06's 18%. r²SCAN's were 20 to 26% too small at three Ga, 43% at the one Zn, and up to 17% too large at three O. With semicore potentials, which we tried afterwards, its median miss was 18%. We found none at In or H, or in a film. Sites with no such form, which can be most of them, give no value. Two sites that lead to one form count once, and a quantity is over those that have it in all its methods. The methods share their atoms, so they can agree on a difference that is only the sample's scatter."], "members": [{"member": "5.84 g/cm³, cooled at 10 K/ps", "note": "Over 64 values, with a standard error of about 0.16. In 6, the form is shallow in r²SCAN, and may ionise in a larger cell. In 7, the form leaves a lasting rearrangement of the film.", "r²SCAN": 3.59, "LAK": 3.37, "HSE06": 3.73}, {"member": "5.53 g/cm³, cooled at 10 K/ps", "note": "Over 32 values, with a standard error of about 0.17. In 2, the form leaves a lasting rearrangement of the film. In 2, the form is shallow in r²SCAN, and may ionise in a larger cell.", "r²SCAN": 4.38, "LAK": 4.06, "HSE06": 4.59}, {"member": "5.24 g/cm³, cooled at 10 K/ps", "note": "Over 33 values, with a standard error of about 0.26. In 1, the form lies over another that a wider search found at its site. In 3, the form leaves a lasting rearrangement of the film. In 1, the form relaxes to another structure in HSE06.", "r²SCAN": 4.11, "LAK": 3.82, "HSE06": 4.27}, {"member": "4.75 g/cm³, cooled at 10 K/ps", "note": "Over 32 values, with a standard error of about 0.17. In 7, the form leaves a lasting rearrangement of the film. In 1, the form relaxes to another structure in HSE06. In 1, the form lies over another that a wider search found at its site.", "r²SCAN": 4.6, "LAK": 4.25, "HSE06": 4.79}], "agreement": {"margin": 0.36, "all methods": {"on_each_member's_sign": {"agree": 4, "disagree": 0}, "on_each_pair's_order": {"agree": 4, "disagree": 0, "too_close_to_tell": 2}}, "LAK against r²SCAN": {"on_each_member's_sign": {"agree": 4, "disagree": 0}, "on_each_pair's_order": {"agree": 4, "disagree": 0, "too_close_to_tell": 2}, "mean_difference": -0.295, "mean_absolute_difference_as_percent_of_the_mean_size": 7.1, "mean_absolute_difference_in_changes_between_members_as_percent_of_their_mean_size": 12.7}, "HSE06 against r²SCAN": {"on_each_member's_sign": {"agree": 4, "disagree": 0}, "on_each_pair's_order": {"agree": 4, "disagree": 0, "too_close_to_tell": 2}, "mean_difference": 0.175, "mean_absolute_difference_as_percent_of_the_mean_size": 4.2, "mean_absolute_difference_in_changes_between_members_as_percent_of_their_mean_size": 7.3}}}, {"quantity": "the mean over a film of the size of ⁶⁷Zn's C_Q at a metal with a share of the trapped electrons at charge 0, in MHz", "methods_and_checks": ["Plane-wave PAW DFT in VASP 6.6.1, with the potentials In_d, Ga_d_GW, Zn, O and H, at 450 eV, in a periodic amorphous cell of about 72 metal atoms, made self-consistent at the one k-point (¼, ¼, ¼). Each run begins with a rough one in PBEsol, which in a charged cell gives a BRMIX warning, as it starts from neutral atoms. Every run is a single point at a structure that r²SCAN relaxed in our DFT code, in a cell that a learned potential had quenched. A defect's structure is a minimum from a search about one site. It needn't be the lowest there, nor its charge the stable one. The cell has one defect for about 100 O, and a uniform background cancels any charge. Its O are matched to the perfect film's by the least movement, which also names any vacant site, and a distance from the defect is from the nearest of that site and its H. r²SCAN and LAK are meta-GGAs, and HSE06 is a screened hybrid. A quadrupole coupling, as NMR sees it, is C_Q = eQV_zz/h, where V_zz is the largest principal value in size of the electric field gradient at the nucleus, with the atoms at rest and no spin. η is that tensor's asymmetry, from 0 to 1, and near 1 the sign of C_Q means little. Q is 2.85783 for ²H, −25.58 for ¹⁷O, 772 for ¹¹⁵In, 107 for ⁷¹Ga and 122 for ⁶⁷Zn, in mb (Pyykkö, Mol. Phys. 116, 1328, 2018), the last good to 8%. The cores are frozen, so their polarisation is left out. The atoms described are any H, any hydroxyl's O, the nearest metal to any H on metal and, where electrons are trapped, the nearby metal or pair of metals whose spheres gain most s electrons in r²SCAN. Beside an H, those must also match the metals that hold the electrons in our DFT code. If that leaves no O or no metal, the most changed one is added, which is that within 4 Å whose 1s level the defect moves most, up or down. In, Ga and Zn count as bonded to O within 2.65, 2.35 and 2.5 Å, and to H within 2.45, 2.2 and 2.25, and H to O within 1.3. Against PySCF's r²SCAN with all electrons in 11 small molecules, the gradients at In, Ga and Zn were on average 10 to 12% too small with the usual potentials, and 2 to 4% with semicore ones, which free the next s and p shells. With either they were about 4% too small at O, and 3% too large at H. In four cells of amorphous InGaZnO₄, semicore potentials raised In's by 10%, Ga's by 9% and Zn's by 4%. No value here is corrected for that. In five defects' cells with the usual potentials, a cutoff of 600 eV or four k-points moved an element's in r²SCAN by under 1% on average. No larger cell was tried, and no second code has repeated a film. Against seven measured couplings of Zn, Ga and O in crystalline oxides and hydroxides, r²SCAN's median miss was 20%, which misses our bar of 15%, LAK's 20% and HSE06's 18%. r²SCAN's were 20 to 26% too small at three Ga, 43% at the one Zn, and up to 17% too large at three O. With semicore potentials, which we tried afterwards, its median miss was 18%. We found none at In or H, or in a film. Sites with no such form, which can be most of them, give no value. Two sites that lead to one form count once, and a quantity is over those that have it in all its methods. The methods share their atoms, so they can agree on a difference that is only the sample's scatter."], "members": [{"member": "5.84 g/cm³, cooled at 10 K/ps", "note": "Over 22 values, with a standard error of about 1.9. In 2, the form is shallow in r²SCAN, and may ionise in a larger cell. In 6, the form leaves a lasting rearrangement of the film.", "r²SCAN": 20.1, "LAK": 20.7, "HSE06": 20.9}, {"member": "5.53 g/cm³, cooled at 10 K/ps", "note": "Over 11 values, with a standard error of about 4.4. In 1, the form is shallow in r²SCAN, and may ionise in a larger cell.", "r²SCAN": 30.7, "LAK": 31.4, "HSE06": 32.0}, {"member": "5.24 g/cm³, cooled at 10 K/ps", "note": "Over 14 values, with a standard error of about 3.2. In 2, the form leaves a lasting rearrangement of the film. In 1, the form relaxes to another structure in HSE06.", "r²SCAN": 31.7, "LAK": 32.3, "HSE06": 32.7}, {"member": "4.75 g/cm³, cooled at 10 K/ps", "note": "Over 7 values, with a standard error of about 5.9. In 4, the form leaves a lasting rearrangement of the film.", "r²SCAN": 32.5, "LAK": 33.0, "HSE06": 33.7}], "agreement": {"margin": 8.4, "all methods": {"on_each_member's_sign": {"agree": 4, "disagree": 0}, "on_each_pair's_order": {"agree": 3, "disagree": 0, "too_close_to_tell": 3}}, "LAK against r²SCAN": {"on_each_member's_sign": {"agree": 4, "disagree": 0}, "on_each_pair's_order": {"agree": 3, "disagree": 0, "too_close_to_tell": 3}, "mean_difference": 0.6, "mean_absolute_difference_as_percent_of_the_mean_size": 2.1, "mean_absolute_difference_in_changes_between_members_as_percent_of_their_mean_size": null}, "HSE06 against r²SCAN": {"on_each_member's_sign": {"agree": 4, "disagree": 0}, "on_each_pair's_order": {"agree": 3, "disagree": 0, "too_close_to_tell": 3}, "mean_difference": 1.08, "mean_absolute_difference_as_percent_of_the_mean_size": 3.7, "mean_absolute_difference_in_changes_between_members_as_percent_of_their_mean_size": null}}}, {"quantity": "the mean over a film of the size of ⁶⁷Zn's C_Q at the most changed metal within 4 Å at charge +2, in MHz", "methods_and_checks": ["Plane-wave PAW DFT in VASP 6.6.1, with the potentials In_d, Ga_d_GW, Zn, O and H, at 450 eV, in a periodic amorphous cell of about 72 metal atoms, made self-consistent at the one k-point (¼, ¼, ¼). Each run begins with a rough one in PBEsol, which in a charged cell gives a BRMIX warning, as it starts from neutral atoms. Every run is a single point at a structure that r²SCAN relaxed in our DFT code, in a cell that a learned potential had quenched. A defect's structure is a minimum from a search about one site. It needn't be the lowest there, nor its charge the stable one. The cell has one defect for about 100 O, and a uniform background cancels any charge. Its O are matched to the perfect film's by the least movement, which also names any vacant site, and a distance from the defect is from the nearest of that site and its H. r²SCAN and LAK are meta-GGAs, and HSE06 is a screened hybrid. A quadrupole coupling, as NMR sees it, is C_Q = eQV_zz/h, where V_zz is the largest principal value in size of the electric field gradient at the nucleus, with the atoms at rest and no spin. η is that tensor's asymmetry, from 0 to 1, and near 1 the sign of C_Q means little. Q is 2.85783 for ²H, −25.58 for ¹⁷O, 772 for ¹¹⁵In, 107 for ⁷¹Ga and 122 for ⁶⁷Zn, in mb (Pyykkö, Mol. Phys. 116, 1328, 2018), the last good to 8%. The cores are frozen, so their polarisation is left out. The atoms described are any H, any hydroxyl's O, the nearest metal to any H on metal and, where electrons are trapped, the nearby metal or pair of metals whose spheres gain most s electrons in r²SCAN. Beside an H, those must also match the metals that hold the electrons in our DFT code. If that leaves no O or no metal, the most changed one is added, which is that within 4 Å whose 1s level the defect moves most, up or down. In, Ga and Zn count as bonded to O within 2.65, 2.35 and 2.5 Å, and to H within 2.45, 2.2 and 2.25, and H to O within 1.3. Against PySCF's r²SCAN with all electrons in 11 small molecules, the gradients at In, Ga and Zn were on average 10 to 12% too small with the usual potentials, and 2 to 4% with semicore ones, which free the next s and p shells. With either they were about 4% too small at O, and 3% too large at H. In four cells of amorphous InGaZnO₄, semicore potentials raised In's by 10%, Ga's by 9% and Zn's by 4%. No value here is corrected for that. In five defects' cells with the usual potentials, a cutoff of 600 eV or four k-points moved an element's in r²SCAN by under 1% on average. No larger cell was tried, and no second code has repeated a film. Against seven measured couplings of Zn, Ga and O in crystalline oxides and hydroxides, r²SCAN's median miss was 20%, which misses our bar of 15%, LAK's 20% and HSE06's 18%. r²SCAN's were 20 to 26% too small at three Ga, 43% at the one Zn, and up to 17% too large at three O. With semicore potentials, which we tried afterwards, its median miss was 18%. We found none at In or H, or in a film. Sites with no such form, which can be most of them, give no value. Two sites that lead to one form count once, and a quantity is over those that have it in all its methods. The methods share their atoms, so they can agree on a difference that is only the sample's scatter."], "members": [{"member": "5.84 g/cm³, cooled at 10 K/ps", "note": "Over 36 values, with a standard error of about 2.4. In 8, the form lies over another that a wider search found at its site. In 9, the form leaves a lasting rearrangement of the film.", "r²SCAN": 35.9, "LAK": 36.5, "HSE06": 36.5}, {"member": "5.53 g/cm³, cooled at 10 K/ps", "note": "Over 9 values, with a standard error of about 3.8. In 3, the form leaves a lasting rearrangement of the film.", "r²SCAN": 41.4, "LAK": 41.8, "HSE06": 42.4}, {"member": "5.24 g/cm³, cooled at 10 K/ps", "note": "Over 21 values, with a standard error of about 3.1. In 13, the form leaves a lasting rearrangement of the film. In 2, the form lies over another that a wider search found at its site. In 1, the form relaxes to another structure in HSE06.", "r²SCAN": 41.0, "LAK": 41.6, "HSE06": 41.9}, {"member": "4.75 g/cm³, cooled at 10 K/ps", "note": "Over 14 values, with a standard error of about 3.6. In 3, the form lies over another that a wider search found at its site. In 7, the form leaves a lasting rearrangement of the film.", "r²SCAN": 45.3, "LAK": 45.8, "HSE06": 46.4}], "agreement": {"margin": 5.4, "all methods": {"on_each_member's_sign": {"agree": 4, "disagree": 0}, "on_each_pair's_order": {"agree": 1, "disagree": 0, "too_close_to_tell": 5}}, "LAK against r²SCAN": {"on_each_member's_sign": {"agree": 4, "disagree": 0}, "on_each_pair's_order": {"agree": 1, "disagree": 0, "too_close_to_tell": 5}, "mean_difference": 0.525, "mean_absolute_difference_as_percent_of_the_mean_size": 1.3, "mean_absolute_difference_in_changes_between_members_as_percent_of_their_mean_size": null}, "HSE06 against r²SCAN": {"on_each_member's_sign": {"agree": 4, "disagree": 0}, "on_each_pair's_order": {"agree": 2, "disagree": 0, "too_close_to_tell": 4}, "mean_difference": 0.9, "mean_absolute_difference_as_percent_of_the_mean_size": 2.2, "mean_absolute_difference_in_changes_between_members_as_percent_of_their_mean_size": null}}}, {"quantity": "the mean over a film of the size of ⁷¹Ga's C_Q at a metal with a share of the trapped electrons at charge 0, in MHz", "methods_and_checks": ["Plane-wave PAW DFT in VASP 6.6.1, with the potentials In_d, Ga_d_GW, Zn, O and H, at 450 eV, in a periodic amorphous cell of about 72 metal atoms, made self-consistent at the one k-point (¼, ¼, ¼). Each run begins with a rough one in PBEsol, which in a charged cell gives a BRMIX warning, as it starts from neutral atoms. Every run is a single point at a structure that r²SCAN relaxed in our DFT code, in a cell that a learned potential had quenched. A defect's structure is a minimum from a search about one site. It needn't be the lowest there, nor its charge the stable one. The cell has one defect for about 100 O, and a uniform background cancels any charge. Its O are matched to the perfect film's by the least movement, which also names any vacant site, and a distance from the defect is from the nearest of that site and its H. r²SCAN and LAK are meta-GGAs, and HSE06 is a screened hybrid. A quadrupole coupling, as NMR sees it, is C_Q = eQV_zz/h, where V_zz is the largest principal value in size of the electric field gradient at the nucleus, with the atoms at rest and no spin. η is that tensor's asymmetry, from 0 to 1, and near 1 the sign of C_Q means little. Q is 2.85783 for ²H, −25.58 for ¹⁷O, 772 for ¹¹⁵In, 107 for ⁷¹Ga and 122 for ⁶⁷Zn, in mb (Pyykkö, Mol. Phys. 116, 1328, 2018), the last good to 8%. The cores are frozen, so their polarisation is left out. The atoms described are any H, any hydroxyl's O, the nearest metal to any H on metal and, where electrons are trapped, the nearby metal or pair of metals whose spheres gain most s electrons in r²SCAN. Beside an H, those must also match the metals that hold the electrons in our DFT code. If that leaves no O or no metal, the most changed one is added, which is that within 4 Å whose 1s level the defect moves most, up or down. In, Ga and Zn count as bonded to O within 2.65, 2.35 and 2.5 Å, and to H within 2.45, 2.2 and 2.25, and H to O within 1.3. Against PySCF's r²SCAN with all electrons in 11 small molecules, the gradients at In, Ga and Zn were on average 10 to 12% too small with the usual potentials, and 2 to 4% with semicore ones, which free the next s and p shells. With either they were about 4% too small at O, and 3% too large at H. In four cells of amorphous InGaZnO₄, semicore potentials raised In's by 10%, Ga's by 9% and Zn's by 4%. No value here is corrected for that. In five defects' cells with the usual potentials, a cutoff of 600 eV or four k-points moved an element's in r²SCAN by under 1% on average. No larger cell was tried, and no second code has repeated a film. Against seven measured couplings of Zn, Ga and O in crystalline oxides and hydroxides, r²SCAN's median miss was 20%, which misses our bar of 15%, LAK's 20% and HSE06's 18%. r²SCAN's were 20 to 26% too small at three Ga, 43% at the one Zn, and up to 17% too large at three O. With semicore potentials, which we tried afterwards, its median miss was 18%. We found none at In or H, or in a film. Sites with no such form, which can be most of them, give no value. Two sites that lead to one form count once, and a quantity is over those that have it in all its methods. The methods share their atoms, so they can agree on a difference that is only the sample's scatter."], "members": [{"member": "5.84 g/cm³, cooled at 10 K/ps", "note": "Over 36 values, with a standard error of about 1.1. In 5, the form leaves a lasting rearrangement of the film. In 3, the form is shallow in r²SCAN, and may ionise in a larger cell.", "r²SCAN": 18.0, "LAK": 19.0, "HSE06": 18.9}, {"member": "5.53 g/cm³, cooled at 10 K/ps", "note": "Over 22 values, with a standard error of about 1.3. In 2, the form leaves a lasting rearrangement of the film. In 1, the form is shallow in r²SCAN, and may ionise in a larger cell.", "r²SCAN": 16.5, "LAK": 17.2, "HSE06": 17.3}, {"member": "5.24 g/cm³, cooled at 10 K/ps", "note": "Over 26 values, with a standard error of about 1.5. In 2, the form leaves a lasting rearrangement of the film. In 1, the form relaxes to another structure in HSE06.", "r²SCAN": 20.3, "LAK": 21.2, "HSE06": 21.3}, {"member": "4.75 g/cm³, cooled at 10 K/ps", "note": "Over 17 values, with a standard error of about 1.5. In 1, the form relaxes to another structure in HSE06. In 1, the form lies over another that a wider search found at its site. In 3, the form leaves a lasting rearrangement of the film.", "r²SCAN": 17.7, "LAK": 18.2, "HSE06": 18.5}], "agreement": {"margin": 2.2, "all methods": {"on_each_member's_sign": {"agree": 4, "disagree": 0}, "on_each_pair's_order": {"agree": 2, "disagree": 0, "too_close_to_tell": 4}}, "LAK against r²SCAN": {"on_each_member's_sign": {"agree": 4, "disagree": 0}, "on_each_pair's_order": {"agree": 2, "disagree": 0, "too_close_to_tell": 4}, "mean_difference": 0.775, "mean_absolute_difference_as_percent_of_the_mean_size": 4.3, "mean_absolute_difference_in_changes_between_members_as_percent_of_their_mean_size": null}, "HSE06 against r²SCAN": {"on_each_member's_sign": {"agree": 4, "disagree": 0}, "on_each_pair's_order": {"agree": 3, "disagree": 0, "too_close_to_tell": 3}, "mean_difference": 0.875, "mean_absolute_difference_as_percent_of_the_mean_size": 4.8, "mean_absolute_difference_in_changes_between_members_as_percent_of_their_mean_size": null}}}, {"quantity": "the mean over a film of the size of ⁷¹Ga's C_Q at the most changed metal within 4 Å at charge +2, in MHz", "methods_and_checks": ["Plane-wave PAW DFT in VASP 6.6.1, with the potentials In_d, Ga_d_GW, Zn, O and H, at 450 eV, in a periodic amorphous cell of about 72 metal atoms, made self-consistent at the one k-point (¼, ¼, ¼). Each run begins with a rough one in PBEsol, which in a charged cell gives a BRMIX warning, as it starts from neutral atoms. Every run is a single point at a structure that r²SCAN relaxed in our DFT code, in a cell that a learned potential had quenched. A defect's structure is a minimum from a search about one site. It needn't be the lowest there, nor its charge the stable one. The cell has one defect for about 100 O, and a uniform background cancels any charge. Its O are matched to the perfect film's by the least movement, which also names any vacant site, and a distance from the defect is from the nearest of that site and its H. r²SCAN and LAK are meta-GGAs, and HSE06 is a screened hybrid. A quadrupole coupling, as NMR sees it, is C_Q = eQV_zz/h, where V_zz is the largest principal value in size of the electric field gradient at the nucleus, with the atoms at rest and no spin. η is that tensor's asymmetry, from 0 to 1, and near 1 the sign of C_Q means little. Q is 2.85783 for ²H, −25.58 for ¹⁷O, 772 for ¹¹⁵In, 107 for ⁷¹Ga and 122 for ⁶⁷Zn, in mb (Pyykkö, Mol. Phys. 116, 1328, 2018), the last good to 8%. The cores are frozen, so their polarisation is left out. The atoms described are any H, any hydroxyl's O, the nearest metal to any H on metal and, where electrons are trapped, the nearby metal or pair of metals whose spheres gain most s electrons in r²SCAN. Beside an H, those must also match the metals that hold the electrons in our DFT code. If that leaves no O or no metal, the most changed one is added, which is that within 4 Å whose 1s level the defect moves most, up or down. In, Ga and Zn count as bonded to O within 2.65, 2.35 and 2.5 Å, and to H within 2.45, 2.2 and 2.25, and H to O within 1.3. Against PySCF's r²SCAN with all electrons in 11 small molecules, the gradients at In, Ga and Zn were on average 10 to 12% too small with the usual potentials, and 2 to 4% with semicore ones, which free the next s and p shells. With either they were about 4% too small at O, and 3% too large at H. In four cells of amorphous InGaZnO₄, semicore potentials raised In's by 10%, Ga's by 9% and Zn's by 4%. No value here is corrected for that. In five defects' cells with the usual potentials, a cutoff of 600 eV or four k-points moved an element's in r²SCAN by under 1% on average. No larger cell was tried, and no second code has repeated a film. Against seven measured couplings of Zn, Ga and O in crystalline oxides and hydroxides, r²SCAN's median miss was 20%, which misses our bar of 15%, LAK's 20% and HSE06's 18%. r²SCAN's were 20 to 26% too small at three Ga, 43% at the one Zn, and up to 17% too large at three O. With semicore potentials, which we tried afterwards, its median miss was 18%. We found none at In or H, or in a film. Sites with no such form, which can be most of them, give no value. Two sites that lead to one form count once, and a quantity is over those that have it in all its methods. The methods share their atoms, so they can agree on a difference that is only the sample's scatter."], "members": [{"member": "5.84 g/cm³, cooled at 10 K/ps", "note": "Over 11 values, with a standard error of about 6.5. In 5, the form leaves a lasting rearrangement of the film. In 1, the form lies over another that a wider search found at its site.", "r²SCAN": 31.6, "LAK": 31.6, "HSE06": 32.8}, {"member": "5.53 g/cm³, cooled at 10 K/ps", "note": "Over 10 values, with a standard error of about 5.8. In 2, the form leaves a lasting rearrangement of the film. In 1, the form lies over another that a wider search found at its site.", "r²SCAN": 33.7, "LAK": 33.7, "HSE06": 35.0}, {"member": "5.24 g/cm³, cooled at 10 K/ps", "note": "Over 8 values, with a standard error of about 7.1. In 4, the form leaves a lasting rearrangement of the film. In 1, the form lies over another that a wider search found at its site.", "r²SCAN": 32.2, "LAK": 32.2, "HSE06": 33.4}, {"member": "4.75 g/cm³, cooled at 10 K/ps", "note": "Over 8 values, with a standard error of about 7.1. In 3, the form lies over another that a wider search found at its site. In 3, the form leaves a lasting rearrangement of the film.", "r²SCAN": 33.3, "LAK": 33.4, "HSE06": 34.7}], "agreement": {"margin": 10.1, "all methods": {"on_each_member's_sign": {"agree": 4, "disagree": 0}, "on_each_pair's_order": {"agree": 0, "disagree": 0, "too_close_to_tell": 6}}, "LAK against r²SCAN": {"on_each_member's_sign": {"agree": 4, "disagree": 0}, "on_each_pair's_order": {"agree": 0, "disagree": 0, "too_close_to_tell": 6}, "mean_difference": 0.025, "mean_absolute_difference_as_percent_of_the_mean_size": 0.1, "mean_absolute_difference_in_changes_between_members_as_percent_of_their_mean_size": null}, "HSE06 against r²SCAN": {"on_each_member's_sign": {"agree": 4, "disagree": 0}, "on_each_pair's_order": {"agree": 0, "disagree": 0, "too_close_to_tell": 6}, "mean_difference": 1.27, "mean_absolute_difference_as_percent_of_the_mean_size": 3.9, "mean_absolute_difference_in_changes_between_members_as_percent_of_their_mean_size": null}}}]}